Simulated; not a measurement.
{"formula": "TaVCo", "space_group": "Amm2", "property": "magnetic ground state among collinear orders", "method": {"name": "r²SCAN", "program": "dft", "known_error": "On metals of V to Ni other than oxides and halides in our tests, it told rightly whether a magnet has a net moment or is an antiferromagnet in 82 of 96, made strong magnets' net moments 14% too large on average, and gave moments to 13 of 22 that have no magnetic order. Its competing phases and elements may have used any of our builds. Put on one zero, their energies agreed within 0.13 meV per atom in nine of ten, but about one magnetic run in fifty ended in another state."}, "notes": ["The moments are spins alone, and a site's is that within a sphere whose radius is about 0.4 of its atom's shortest bond.", "A label such as Ta2 counts that element's sites, in the structure's order.", "The values with spin–orbit coupling rest on a further run, with no atom moved and the spins started along c. All the others leave it out.", "r²SCAN puts the magnetic metals Cr, Fe and Co too low in energy beside many of their compounds, so one that has been made can seem unstable, most of all where that element is among its competing phases.", "Plain r²SCAN's moments in the antiferromagnetic metals that we tested were about right where the measured ones are large, but 1 to 2 μB too high where those are about 2 μB or less. Plain r²SCAN also gives moments, small or large, to many metals that have no magnetic order."], "caution": "Some of these results are doubtful; see the notes after them.", "values": {"magnetic_order": "antiferromagnetic", "kind_of_order_is_decided_in_this_method": true, "net_moment_μB_per_formula_unit": 0.0, "site_moments_μB": {"Ta2": [0.18, -0.18], "V1": [0.03, -0.03], "V2": [0.17, -0.17], "Co1": [0.82, -0.82], "Co2": [1.21, -1.21], "Co3": [0.41, -0.41]}, "with_spin_orbit": {"sizes_of_spin_moments_μB": {"Ta": {"from": 0.02, "to": 0.17}, "V": {"from": 0.03, "to": 0.17}, "Co": {"from": 0.4, "to": 1.21}}}, "without_it_on_the_same_k_points": {"sizes_of_spin_moments_μB": {"Ta": {"from": 0.02, "to": 0.18}, "V": {"from": 0.03, "to": 0.17}, "Co": {"from": 0.41, "to": 1.22}}}, "list_of_orders": [{"order": "the ground state's order (spins opposed in all of the Co2–Co3 pairs at 2.36 Å, none of the Co3–Co3 pairs at 2.54 Å, none of the Co2–Co3 pairs at 2.54 Å and all of the Co1–Co3 pairs at 4.19 Å)", "energy_meV_per_magnetic_atom": -19.8}, {"order": "spins opposed in all of the Co2–Co3 pairs at 2.36 Å, none of the Co3–Co3 pairs at 2.54 Å, none of the Co2–Co3 pairs at 2.54 Å and half of the Co1–Co3 pairs at 4.19 Å (0.2 to 1.2 μB on Co)", "energy_meV_per_magnetic_atom": -5.3}, {"order": "spins opposed in all of the Co2–Co3 pairs at 2.36 Å, all of the Co3–Co3 pairs at 2.54 Å, half of the Co2–Co3 pairs at 2.54 Å and half of the Co1–Co3 pairs at 4.19 Å", "energy_meV_per_magnetic_atom": -0.6}, {"order": "parallel spins (0.7 to 1.0 μB on only half of the Co)", "energy_meV_per_magnetic_atom": 0}]}, "structure": {"cell": {"a": 7.859, "b": 4.91, "c": 8.517}, "sites": [["Ta", "4c", 0.1923, 0, 0], ["Ta", "4c", 0.3189, 0, 0.33], ["V", "4c", 0.2658, 0, 0.6641], ["V", "4d", 0, 0.2444, 0.2579], ["Co", "2a", 0, 0, 0.5032], ["Co", "2b", 0.5, 0, 0.8419], ["Co", "4e", 0.5, 0.2409, 0.0823]], "relaxed_in": "r²SCAN", "starting_structure": "a calculated one from the Open Quantum Materials Database"}, "ground_state": {"method": "r²SCAN", "program": "dft", "energy_above_hull_meV_per_atom": 17}, "notes_on_the_results": {"notes": ["By their coarse meshes of k-points, the list's energies can be several meV off.", "Spins are parallel out to 4.83 Å, and opposed in all of the Co1–Co2 pairs at 4.87 Å and in 2/3 of the Co1–Co1 pairs at 4.91 Å. That leaves out the Co atoms with smaller moments. The spins form alternating (110) layers, 2.1 Å apart.", "This is the lowest state found from ten collinear starts. The list's distances and energies, per magnetic atom, are from rougher runs with fewer k-points, on the structure relaxed from parallel spins. With the two compared states relaxed and with the full k-points, this state lies 22 meV per magnetic atom below parallel spins. The list leaves out further states, from −0.1 up. The atoms that count as magnetic here are half of the Co."]}}